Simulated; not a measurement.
{"formula": "CuB2O4", "space_group": "I-42d", "property": "dielectric response", "method": {"name": "r²SCAN finite displacements for the vibrations and the Born charges, by forces and Berry phases, and HSE06 perturbation theory for the electronic permittivity, at 0 K, in its magnetic order and averaged over that order's domains", "program": "dft", "known_error": "In our tests of this method on magnetic insulators in which HSE06 gave a value, most of them with a U, the electronic permittivity was typically 5% from the measured one (12 crystals, whose mean errors reached 10%), and the static one typically 7% (15, many measured at room temperature, whose mean errors reached 21%)."}, "notes": ["Perturbation theory here doesn't take r²SCAN with spin, so the electronic permittivity is HSE06's, on the same structure.", "The indices and the reflectance, at normal incidence, hold well below the gap and above the vibrations, and the polarisability is by Clausius and Mossotti's relation. A single permittivity is a mean over directions, and the single index and the reflectance follow from the mean electronic permittivity. The principal indices are listed lowest first, and the birefringence is their spread.", "Tensors have x along a and y in the plane of a and b, and a Born tensor is that of the atom at its site's listed position, with a row for each direction of the field. An element's sites are numbered in the structure's order.", "The listed frequencies are harmonic, at Γ and transverse, with each degenerate set given once. Stability away from Γ wasn't calculated.", "The static permittivity is for a cell that keeps its shape, so it leaves out any part from a piezoelectric strain.", "The remaining notes are on the crystal's structure and ground state.", "r²SCAN can choose the wrong magnetic order, or give one to a crystal that really has none."], "caution": "Some of these results are doubtful; see the notes after them.", "structure": {"cell": {"a": 11.483, "c": 5.626}, "sites": [["Cu", "4a", 0, 0, 0], ["Cu", "8d", 0.4182, 0.25, 0.125], ["B", "8d", 0.9995, 0.25, 0.125], ["B", "16e", 0.1477, 0.6851, 0.4473], ["O", "8d", 0.2528, 0.25, 0.125], ["O", "8d", 0.5837, 0.25, 0.125], ["O", "16e", 0.0697, 0.6588, 0.2448], ["O", "16e", 0.074, 0.1879, 0.2979]], "relaxed_in": "r²SCAN", "starting_structure": "a measured one from the Crystallography Open Database"}, "values": {"static_permittivity": 5.87, "electronic_permittivity": 3.15, "ionic_permittivity": 2.72, "refractive_index": 1.77, "principal_refractive_indices": [1.758, 1.782, 1.782], "birefringence": 0.023, "reflectance_below_the_gap": 0.078, "electronic_polarisability_Å3_per_formula_unit": 6.16, "static_permittivity_tensor": [[5.81, 0, 0], [0, 5.81, 0], [0, 0, 5.98]], "electronic_permittivity_tensor": [[3.17, 0, 0], [0, 3.17, 0], [0, 0, 3.09]], "born_charges_e": [{"site": "Cu1", "mean": 1.93, "tensor": [[2.43, 0, 0], [0, 2.43, 0], [0, 0, 0.91]]}, {"site": "Cu2", "mean": 1.91, "tensor": [[2.27, 0, 0], [0, 1.07, -0.23], [0, -0.26, 2.38]]}, {"site": "B1", "mean": 2.5, "tensor": [[2.47, 0, 0], [0, 2.49, 0.52], [0, -0.02, 2.54]]}, {"site": "B2", "mean": 2.47, "tensor": [[2.84, -0.26, 0.1], [0.25, 2.16, 0.32], [0.03, -0.04, 2.4]]}, {"site": "O1", "mean": -1.74, "tensor": [[-1.79, 0, 0], [0, -2.3, 0.43], [0, 0.34, -1.13]]}, {"site": "O2", "mean": -1.65, "tensor": [[-2.0, 0, 0], [0, -1.22, -0.71], [0, -0.56, -1.74]]}, {"site": "O3", "mean": -1.77, "tensor": [[-1.72, 0.15, -0.66], [0.14, -1.88, 0.12], [-0.64, 0.24, -1.71]]}, {"site": "O4", "mean": -1.69, "tensor": [[-1.79, 0.36, -0.06], [0.49, -1.33, -0.2], [-0.06, 0.06, -1.95]]}], "infrared_active_frequencies_cm-1": [110, 144, 150, 190, 211, 211, 219, 259, 262, 279, 279, 302, 316, 357, 388, 421, 422, 439, 475, 484, 498, 558, 568, 586, 619, 673, 692, 723, 739, 776, 788, 862, 866, 882, 887, 906, 908, 910, 928, 958, 972, 987, 995, 1017, 1060, 1073, 1117, 1163], "permittivity_that_each_adds": [0.0, 0.01, 0.0, 0.0, 0.1, 0.05, 0.05, 0.02, 0.0, 0.17, 0.05, 0.28, 0.1, 0.0, 0.1, 0.01, 0.01, 0.0, 0.0, 0.0, 0.0, 0.0, 0.01, 0.0, 0.02, 0.01, 0.05, 0.01, 0.0, 0.0, 0.0, 0.02, 0.15, 0.11, 0.01, 0.26, 0.02, 0.03, 0.29, 0.13, 0.1, 0.31, 0.0, 0.08, 0.0, 0.0, 0.13, 0.0], "other_optical_frequencies_cm-1": [131, 147, 203, 210, 248, 257, 272, 309, 332, 356, 372, 383, 398, 466, 507, 515, 527, 556, 592, 596, 601, 617, 631, 688, 696, 718, 778, 795, 853, 875, 893, 898, 906, 918, 964, 1010, 1017, 1027, 1049, 1072, 1099, 1122, 1143, 1197], "highest_polar_longitudinal_frequency_cm-1": 1223}, "measured": ["Measured: refractive index 1.75 (at 589 nm).", "Measured: size of the birefringence 0.0031 (at 800 nm, 293 K, static birefringence at the 1.55 eV probe energy).", "Measured: static permittivity 5.3 (tetragonal, ceramic, 293 K, terahertz time domain spectroscopy)."], "ground_state": {"method": "r²SCAN", "program": "dft", "energy_above_hull_meV_per_atom": 0, "magnetic_order": "ferrimagnetic", "kind_of_order_is_decided_in_this_method": false}, "notes_on_the_results": {"notes": ["Of the 2.72 that the ions add to the mean permittivity, 0.31 comes from the vibration at 987 cm⁻¹ (kinetic energy 79% B and 21% O), 0.29 from that at 928 cm⁻¹ (55% O and 45% B) and 0.28 from that at 302 cm⁻¹ (58% O and 35% Cu). The lowest vibration that adds 0.1 or more is at 211 cm⁻¹ (58% O, 30% Cu and 13% B), and adds 0.10. The polar vibrations' mean frequency, weighted by what each adds and taken over inverse squares, is 428 cm⁻¹.", "The lowest optical vibration's kinetic energy is 73% Cu and 23% O, and the highest one's 79% B and 21% O.", "Where the gap without exact exchange is narrow or closed, as it is here, HSE06's electronic permittivity can be far off.", "For comparison, the crystal was relaxed again and calculated wholly in PBEsol, with a U of 7 eV on Cu. Its volume there is 0.3% larger. That gives a mean electronic permittivity of 3.83 and a static one of 6.55, with the lowest vibration at 106 cm⁻¹. That relaxation, and any run in PBEsol with phonons or Berry phases, count in this record's times, but not in its values.", "The remaining notes are on the crystal's structure and ground state.", "The magnetic order is undecided, since the lowest states are too close to rank with confidence.", "The gap depends on the order: in r²SCAN and on the same k-points, another state, with opposed spins and no net moment, has a gap that is 0.13 eV wider.", "Without a U, the gap in r²SCAN of a compound with moments on an open d shell can be several times too narrow."]}, "run_times": {"this_property": ["r²SCAN finite-difference Γ-point phonons with their ground state (42 atoms, 81 k-points, spin-polarised): 58 min on 16 vCPUs (AMD EPYC).", "r²SCAN single point with Berry-phase polarisation, 65 runs (42 atoms, 7×7×7 k-mesh, spin-polarised): 5.8 to 28 min each on 16 vCPUs, summing to 17 h.", "HSE06 single point (42 atoms, 24 k-points, spin-polarised): 1.9 min on 16 vCPUs (AMD EPYC).", "HSE06 DFPT permittivity and Born charges with their ground state (42 atoms, 24 k-points, spin-polarised): 48 min on 32 vCPUs (Intel Xeon).", "PBEsol+U single point, 2 runs (42 atoms, 24 k-points, spin-polarised): 24 to 26 s each on 4 vCPUs (Intel Xeon).", "PBEsol+U single point (42 atoms, 160 k-points, spin-polarised): 31 s on 16 vCPUs (AMD EPYC).", "PBEsol+U search for the lowest filling of the orbitals (42 atoms, 3×3×3 k-mesh, spin-polarised, light settings): 48 s on 4 vCPUs (Intel Xeon).", "PBEsol+U relaxation (42 atoms, 24 k-points, spin-polarised, 4 steps): 13 s on 16 vCPUs (AMD EPYC).", "PBEsol+U single point with band energies, 2 runs (42 atoms, 160 k-points, spin-polarised): 57 s (bands at 12 k-points) and 72 s (bands at 37 k-points) on 16 vCPUs (Intel Xeon).", "PBEsol+U DFPT Γ-point phonons, permittivity and Born charges with their ground state (42 atoms, 45 k-points, 96-point k-mesh for the field's response in a reduced basis, spin-polarised): 55 min on 16 vCPUs (AMD EPYC).", "Together these used 337 vCPU-hours."]}}